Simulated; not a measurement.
{"formula": "CsCl4F", "space_group": "C2/m", "property": "spin–orbit splittings at the band edges", "method": {"name": "r²SCAN with spin–orbit coupling", "program": "dft", "known_error": "In our tests on 11 semiconductors with no atom heavier than tellurium, r²SCAN's split-off energies were typically 5% under the measured ones (in Carrier and Wei, arXiv:cond-mat/0403409), while its gaps are usually too narrow, and its spin splittings have had only one test against measurement (Sakano et al., arXiv:1205.3005)."}, "notes": ["The bands, and so the gap, were made self-consistent with spin–orbit coupling, with no atom moved.", "The crystal has an inversion, which with time reversal keeps every level twofold, so no band's spins are split.", "Coordinates of k are in the reciprocal axes of the conventional cell.", "The remaining notes are on the crystal's structure and ground state.", "The gap of a halide in r²SCAN+rVV10 is typically 25 to 35% too narrow, by our tests."], "structure": {"cell": {"a": 9.625, "b": 5.775, "c": 6.96, "beta": 95.41}, "sites": [["Cs", "2a", 0, 0, 0], ["Cl", "4i", 0.1552, 0, 0.5623], ["Cl", "4i", 0.323, 0, 0.7722], ["F", "2b", 0, 0.5, 0]], "relaxed_in": "r²SCAN+rVV10", "starting_structure": "a calculated one from the Alexandria database"}, "values": {"r²SCAN_gap_without_the_coupling_eV": 2.61, "r²SCAN_gap_with_the_coupling_eV": 2.6, "valence_top_at": "zone-boundary point k = (0, 0, 0.5)", "conduction_bottom_at": "Γ", "valence_spin_splitting_meV": 0, "valence_spin_splitting_coefficient_α_eV_Å": 0, "conduction_spin_splitting_meV": 0, "conduction_spin_splitting_coefficient_α_eV_Å": 0}, "ground_state": {"method": "r²SCAN+rVV10", "program": "dft", "energy_above_hull_meV_per_atom": 63, "magnetic_order": "none"}, "notes_on_the_results": {"notes": ["Without the coupling, neither edge is a threefold level that lies clear of the other bands, so no split-off energy is given.", "The remaining notes are on the crystal's structure and ground state.", "The crystal's relaxation began in space group C2/c with 12 atoms in the primitive cell, and ended within 0.03 Å of the higher symmetry of space group C2/m."]}, "run_times": {"this_property": ["r²SCAN single point, 2 runs (6 atoms): 5 s (48 k-points) and 17 s (192 k-points) on 4 vCPUs (Intel Xeon).", "r²SCAN single point with band energies, 2 runs (6 atoms, 48 k-points): 12 s (bands at 25 k-points) and 22 s (bands at 104 k-points) on 4 vCPUs (Intel Xeon).", "r²SCAN+SOC single point with band energies (6 atoms, 48 k-points, with a search for the band edges over many further k-points): 25 s on 16 vCPUs (Intel Xeon).", "Together these used 10 vCPU-minutes."]}}